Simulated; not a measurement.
{"formula": "CoPO4", "space_group": "C222_1", "property": "Bader charges", "method": {"name": "r²SCAN+U (U = 2.3 eV on Co), with Bader's analysis of the density", "program": "our DFT code", "known_error": "In our tests on over 100 crystals, our DFT code's and VASP's mean charges of an element differed by 0.01 e in the median, and by about 0.3 e at most, in perchlorates, where our DFT code's match a calculation with all the electrons."}, "notes": ["A Bader charge is not an oxidation state: in a salt it's usually smaller, and in an alloy it also counts how the atoms share the space.", "Our own script averages the atoms' charges, and gives any maximum of the density on a bond between two like atoms of a non-metal or metalloid to those atoms.", "The remaining notes are on the crystal's structure and ground state.", "In our tests on oxides, the gap in r²SCAN with a U missed measured ones by 0.5 eV on average, and was about as often too wide as too narrow.", "r²SCAN+U can choose the wrong magnetic order, or give one to a crystal that really has none."], "caution": "The crystal's structure or ground state is in some doubt; see the notes after the results.", "values": {"mean_charges_e": {"Co": 1.79, "P": 3.89, "O": -1.42}, "mean_basin_volumes_Å3": {"Co": 9.9, "P": 2.8, "O": 18.2}}, "structure": {"cell": {"a": 7.188, "b": 7.348, "c": 6.531}, "sites": [["Co", "4a", 0.1803, 0, 0], ["P", "4b", 0, 0.3132, 0.25], ["O", "8c", 0.0268, 0.1952, 0.0575], ["O", "8c", 0.1717, 0.4343, 0.2813]], "relaxed_in": "r²SCAN+U (U = 2.3 eV on Co)", "starting_structure": "a calculated one from the Open Quantum Materials Database"}, "ground_state": {"method": "r²SCAN+U", "program": "our DFT code", "energy_above_hull_meV_per_atom": 67, "magnetic_order": "antiferromagnetic"}, "notes_on_the_results": {"notes": ["The remaining notes are on the crystal's structure and ground state.", "Another structure of this formula, one from the Materials Project in space group Cmcm, lies 52 meV per atom below the crystal.", "Another structure of this formula, one from the Materials Project in space group Pnma, lies 45 meV per atom below the crystal."]}, "run_times": {"this_property": ["Our DFT code, r²SCAN+U single point with Bader charges (12 atoms, 216 k-points, spin-polarised): 42 s on 16 vCPUs (Intel Xeon)."]}}